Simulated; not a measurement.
{"formula": "La3VO5(OH)3", "space_group": "P2_1/m", "property": "electronic permittivity and Born charges", "method": {"name": "HSE06 perturbation theory, with the ions held, on the structure from r²SCAN+U (U = 1 eV on V), in its magnetic order", "program": "dft", "known_error": "In our tests of HSE06 on 15 magnetic insulators, beside four in which it gave no value or didn't finish, the electronic permittivity was typically 6% from the measured one, and no crystal's mean error was much over 10%, except in two compounds of Eu, whose values were 20 and 51% too high, but no tested crystal was molecular or hydrogen-bonded."}, "notes": ["The indices and the reflectance, at normal incidence, hold well below the gap and above the vibrations, and the polarisability is by Clausius and Mossotti's relation. A single permittivity is a mean over directions, and the single index and the reflectance follow from the mean electronic permittivity. The principal indices are listed lowest first, and the birefringence is their spread.", "Tensors have x along a and y in the plane of a and b, and a Born tensor is that of the atom at its site's listed position, with a row for each direction of the field. An element's sites are numbered in the structure's order.", "The structure's stability wasn't tested in HSE06.", "The remaining notes are on the crystal's structure and ground state.", "r²SCAN+U can choose the wrong magnetic order, or give one to a crystal that really has none.", "A U can give moments to a compound with one d electron that really has none, as it does the metal SrVO₃, and VO₂, whose ions really pair."], "caution": "The crystal's structure or ground state is in some doubt; see the notes after the results.", "structure": {"cell": {"a": 5.689, "b": 10.685, "c": 6.405, "beta": 104.53}, "sites": [["La", "2e", 0.2235, 0.25, 0.1993], ["La", "4f", 0.3114, 0.0435, 0.6984], ["V", "2e", 0.8092, 0.25, 0.5284], ["O", "2e", 0.4624, 0.25, 0.9118], ["O", "2e", 0.9457, 0.25, 0.7975], ["O", "4f", 0.0112, 0.628, 0.5962], ["O", "4f", 0.2651, 0.021, 0.0692], ["O", "4f", 0.4565, 0.6325, 0.5397], ["H", "2e", 0.6329, 0.25, 0.9133], ["H", "4f", 0.155, 0.5412, 0.0989]], "relaxed_in": "r²SCAN+U (U = 1 eV on V)", "starting_structure": "a calculated one from the Materials Project"}, "values": {"electronic_permittivity": 3.66, "refractive_index": 1.91, "principal_refractive_indices": [1.895, 1.917, 1.926], "birefringence": 0.032, "reflectance_below_the_gap": 0.098, "electronic_polarisability_Å3_per_formula_unit": 21.1, "electronic_permittivity_tensor": [[3.71, 0, 0.03], [0, 3.68, 0], [0.03, 0, 3.6]], "born_charges_e": [{"site": "La1", "mean": 4.1, "tensor": [[4.02, 0, -0.14], [0, 3.66, 0], [-0.25, 0, 4.61]]}, {"site": "La2", "mean": 4.01, "tensor": [[3.84, -0.03, 0], [-0.04, 4.26, 0.02], [0.08, 0.09, 3.92]]}, {"site": "V", "mean": 3.5, "tensor": [[3.92, 0, 0.17], [0, 3.52, 0], [0.29, 0, 3.05]]}, {"site": "O1", "mean": -1.78, "tensor": [[-1.46, 0, 0.28], [0, -1.97, 0], [0.3, 0, -1.89]]}, {"site": "O2", "mean": -2.02, "tensor": [[-1.41, 0, -0.6], [0, -1.16, 0], [-0.51, 0, -3.47]]}, {"site": "O3", "mean": -2.37, "tensor": [[-2.72, -0.19, 0.15], [-0.19, -2.58, 0.05], [0.21, 0.08, -1.8]]}, {"site": "O4", "mean": -1.75, "tensor": [[-1.58, 0.25, -0.05], [0.22, -1.55, -0.05], [-0.07, 0.08, -2.11]]}, {"site": "O5", "mean": -2.41, "tensor": [[-2.77, 0.47, 0.04], [0.48, -2.72, 0.03], [-0.07, 0.11, -1.73]]}, {"site": "H1", "mean": 0.42, "tensor": [[0.5, 0, -0.09], [0, 0.36, 0], [-0.23, 0, 0.39]]}, {"site": "H2", "mean": 0.41, "tensor": [[0.45, 0.03, 0.07], [0, 0.39, 0.03], [0.05, 0.11, 0.38]]}]}, "ground_state": {"method": "r²SCAN+U", "program": "dft", "energy_above_hull_meV_per_atom": 0, "magnetic_order": "ferromagnetic", "kind_of_order_is_decided_in_this_method": false}, "notes_on_the_results": {"notes": ["The remaining notes are on the crystal's structure and ground state.", "The magnetic order is undecided, since the lowest states are too close to rank with confidence.", "The gap depends on the order: in r²SCAN+U and on the same k-points, another state, with opposed spins and no net moment, has a gap that is 0.05 eV wider."]}, "run_times": {"this_property": ["HSE06 single point (30 atoms, 12 k-points, spin-polarised): 3.2 min on 16 vCPUs (AMD EPYC).", "HSE06 DFPT permittivity and Born charges with their ground state (30 atoms, 12 k-points, further k-points of its own for the field's response, spin-polarised): 8.6 min on 32 vCPUs (Intel Xeon).", "Together these used 5.5 vCPU-hours."]}}